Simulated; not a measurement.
{"formula": "BaSn2", "space_group": "P-3m1", "property": "surface energy and work function", "of": {"face": "(1 0 -1 1)", "termination": "Sn, with Ba at 0.89 Å beneath it as cut"}, "method": {"name": "r²SCAN on a slab", "program": "dft", "known_error": "In our r²SCAN tests, work functions were 0.2 eV too low on average and up to 0.7 (37 faces of 16 crystals), and five elements' mean surface energies within 21% of measurement; compounds' are untested."}, "notes": ["The surface stress is rough: in our test on one face of a metal, it went from 0.8 to 1.9 N/m with the mesh and the thickness.", "The cut breaks 12.2 Ba–Sn (3.52 Å) and 3.1 Sn–Sn (2.95 Å) bonds per nm², for the two new faces together.", "The slab is bare and stoichiometric. A learned potential (PET-OMat) chose its cut and starting positions, from which r²SCAN relaxed it. A reconstruction may have been missed, and no other thickness was tried.", "The values leave out spin–orbit coupling."], "caution": "The crystal's structure or ground state is in some doubt; see the notes after the results.", "values": {"surface_energy_J_per_m2": 0.55, "work_function_eV": 3.4, "tensile_surface_stress_averaged_over_directions_N_per_m": 1.0, "outer_atoms_move_out_from_slab_middle_A": {"Sn": -0.13}}, "structure": {"cell": {"a": 4.705, "c": 5.623}, "sites": [["Ba", "1a", 0, 0, 0], ["Sn", "2d", "1/3", "2/3", 0.3972]], "relaxed_in": "r²SCAN", "starting_structure": "a measured one from the Crystallography Open Database", "slab": {"atoms": 15, "thickness_A": 16.5, "surface_cell": {"a": 4.71, "b": 7.33, "gamma": 71.3}}}, "ground_state": {"method": "r²SCAN", "program": "dft", "energy_above_hull_meV_per_atom": 0, "magnetic_order": "none"}, "notes_on_the_results": {"notes": ["The remaining notes are on the crystal's structure and ground state.", "The ground state's bands, in r²SCAN, touch or overlap only slightly, and that functional can close a real gap."]}, "run_times": {"this_property": ["The learned potential PET-OMat, first guess at the structure, which DFT may not use (3 atoms): 8 s on 4 vCPUs (Intel Xeon).", "The learned potential PET-OMat, screening and relaxations of candidate slabs, 3 runs (at most 128 atoms): from 22 s (1 face) to 1.9 min (12 faces) on 16 vCPUs, summing to 2.7 min.", "r²SCAN relaxation in a fixed cell, 3 runs (cell with vacuum): from 26 s (15 atoms, 64 k-points, 5 steps) to 32 s (18 atoms, 40 k-points, 6 steps) on 16 vCPUs (AMD EPYC), summing to 89 s.", "r²SCAN single point, 4 runs: from 18 s (6 atoms, 1,008 k-points) to 27 s (15 atoms, 144 k-points, cell with vacuum) on 16 vCPUs (AMD EPYC), summing to 92 s.", "r²SCAN single point, 2 runs (3 atoms, 2,880 k-points): 67 to 69 s each on 4 vCPUs (AMD EPYC).", "Together these used 1.7 vCPU-hours.", "These runs were for 3 cuts of its faces together."]}}